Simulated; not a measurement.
{"formula": "YNi3AlB", "space_group": "P6/mmm", "property": "optical response and colour of a metal", "method": {"name": "r²SCAN", "program": "dft", "known_error": "In our tests on 21 metals, its reflectance near 633 nm missed the measured one by 4 percentage points in the median, but by 19 to 28 in copper, TiN and AuAl₂, and in an earlier test by 38 in VN."}, "notes": ["The spectrum is that of independent particles, without local fields or spin–orbit coupling. The free electrons' damping isn't calculated, but taken as 0.1 eV. The transitions between bands are smeared by 0.1 eV, and their lifetimes, which would smooth peaks and dips, are left out.", "A reflectance is a flat surface's at normal incidence, and the colour is that of its mirror reflection in daylight. They and ε are means over polarisations. The film is free-standing and has that mean ε, and the sunlight is AM1.5G. The sphere is far smaller than the wavelength, and a value for a range is a mean over photon energy. The dip is the lowest clear local minimum from 390 to 750 nm, and its place is only rough.", "The lowest plasmon is taken as the first energy at which ε₁ rises through zero with an ε₂ under 2, or under 5 if that zero is sharp. The strongest peak of energy loss can lie far higher. Over 8 eV ε₁ often grazes zero, so the plasmon can be many eV wide, and another zero could have counted. Its energy hasn't been tested against measurement."], "structure": {"cell": {"a": 5.182, "c": 6.643}, "sites": [["Y", "1a", 0, 0, 0], ["Y", "1b", 0, 0, 0.5], ["Ni", "6i", 0.5, 0, 0.2965], ["Al", "2c", "1/3", "2/3", 0], ["B", "2d", "1/3", "2/3", 0.5]], "relaxed_in": "r²SCAN", "starting_structure": "a calculated one, made by putting other elements into a structure from the Materials Project or the Crystallography Open Database and relaxing it with the learned potential PET-OMat"}, "values": {"unscreened_plasma_energy_of_free_electrons_eV": 4.41, "least_unscreened_plasma_energy_over_polarisations_eV": 4.29, "polarisation_of_plasmon_and_onset": "none, as they are those of the mean ε", "lowest_plasmon_eV": 15.71, "interband_onset_eV": null, "reflectance_percent": {"450 nm": 36, "550 nm": 44, "633 nm": 48, "650 nm": 50}, "permittivity_at_633_nm": {"ε1": -2.0, "ε2": 14}, "dip_in_reflectance": {"wavelength_nm": 450, "reflectance_percent": 36}, "interband_ε2": {"0.5 eV": 39, "0.75 eV": 25, "1 eV": 29, "1.25 eV": 18, "1.5 eV": 18, "2 eV": 13, "3 eV": 10, "5 eV": 7.4}, "plasmonic_quality_−ε1/ε2_at_633_nm": 0.14, "colour_CIELAB": {"L*": 72, "a*": 2, "b*": 8, "C*": 8}, "sunlight_absorbed_by_an_opaque_piece_percent": 46, "daylight_through_a_10_nm_film_percent": 38, "width_of_hyperbolic_range_eV": 0.0, "absorption_of_a_small_sphere_in_water_um2_per_um3": {"400 to 700 nm": 19, "700 to 1350 nm": 7.6}, "mean_interband_ε2_from_800_to_2500_nm": 24}, "ground_state": {"method": "r²SCAN", "program": "dft", "energy_above_hull_meV_per_atom": 0, "magnetic_order": "none"}, "notes_on_the_results": {"notes": ["The free electrons' plasma energy is 4.41 eV (4.3 across c and 4.6 along c). The mean ε₁ first rises through zero at 2.35 eV, but with an ε₂ of 10 that is too damped to count as a plasmon. The lowest zero that is sharp, or has little loss, is the plasmon at 15.71 eV.", "Up to 8 eV, the mean ε₂ of the transitions between bands has a local peak of 11 at 3.6 eV. It is already over 1 at 0.3 eV, the lowest energy that is looked at, so no onset is given. A clear window, in which it stays under 1 just above the plasmon, is looked for only where the plasmon lies under 5 eV.", "At 633 nm, by axis, ε is −0.65 + 9.4i across c and −4.6 + 22i along c. Depending on the polarisation, it reflects 43% across c and 60% along c, a contrast of 17 points.", "The absorption of a small sphere of it in water has no strong, clear peak between 0.5 and 5 eV, but rises to 60 μm² per μm³ by 5 eV. The sphere's plasmon needs ε₁ near −3.5 and a small ε₂.", "From 4.52 eV to 6.43 eV, ε₁ is negative for one polarisation and positive for another, and that is the widest of several such stretches. But to count as hyperbolic it has to be larger in size than ε₂ in both, and no such range is 0.05 eV wide. Within that stretch it comes nearest at 5.92 eV, where ε is 1.3 + 6.7i across c and −1.9 + 9.2i along c."]}, "run_times": {"this_property": ["r²SCAN single point with independent-particle optics (12 atoms, 567 k-points, 165 bands, k·p interpolation between the k-points): 1.7 min on 4 vCPUs (AMD EPYC)."]}}